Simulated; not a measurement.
{"formula": "BiScO3", "space_group": "C2/c", "property": "barrier to an ion's migration", "of": {"ion": "O", "charge": -2, "mechanism": "vacancy", "path": "the easiest"}, "method": {"name": "r²SCAN in a supercell, on paths from nudged elastic bands in the learned potential PET-MAD", "program": "The DFT code, with UPET 0.3.1 and ASE 3.30 for the paths", "known_error": "For doubly charged ions in crystals without moments we have compared only four barriers with measurements, which plain r²SCAN missed by 0.1 to 0.3 eV, three of them too low."}, "notes": ["The barrier is the least energy, above the lowest form of one isolated vacancy, at which the hops that were found join into an endless path. The energy to make the vacancy, its binding to other defects, and zero-point motion are left out.", "The supercell has 60 atoms and repeats every 9.9 Å, with the crystal's lattice held. The vacancy is made by removing O²⁻, against a uniform background charge, so no polaron goes with it.", "The potential's own figures come from structures that the learned potential PET-MAD relaxed and DFT didn't. The potential was trained on r²SCAN, and has no notion of charge.", "Within one search, any second potential only recalculates the energies, with no atom moved, and its figures aren't given here.", "An element's sites are numbered in the order in which the structure lists them.", "The search follows a limited number of forms and hops, and can miss a lower path.", "Fixed settings of the search for hops, unless a run says otherwise: BFGS relaxes the defect's forms to 0.015 eV/Å or for 150 steps, whichever comes first. Each hop is first relaxed halfway along, in up to 5 of the roomiest ways past the atoms in between. Only hops that may bear on a barrier, and a few more, get a band, by one of those ways. Another way gets one only if its middle lies below that band's top, so a lower way can be missed. A band starts with 5 to 9 images between its ends, and has springs of 1 eV/Å² and the improved tangent. FIRE moves it to 0.3 eV/Å or for 25 steps, and then, with its top image climbing and looser limits for the others, to 0.04 eV/Å or for 80 steps. A band that passes a resting place is split there. A top image that hasn't settled is then moved on its own, by BFGS. A hop is given up if its ends relax to other places, if over 0.12 eV/Å is left on its top image, or if an atom jumps over 2.2 Å between images. In a larger cell BFGS relaxes each form and saddle to 0.01 eV/Å or for 110 steps, with a saddle kept from moving along its band. Any band still running 120 minutes into the search is stopped, and so is any relaxation at 180 minutes.", "Fixed settings of DFT's correction of a hop: it takes up to 10 quasi-Newton steps, which start from the potential's force constants and move no atom over 0.2 Å. They end once the next is predicted to change the energy by under 0.02 eV, or 0.06 after the last that is allowed, and that change is added. A saddle whose first forces reach 0.15 eV/Å (rms) is also tested by a step off it, if any step is left.", "The values leave out spin–orbit coupling.", "The remaining notes are on the crystal's structure and ground state.", "With spin–orbit coupling a gap in r²SCAN is usually too narrow, so it needn't be nearer the real one than the gap without."], "caution": "Some of these results are doubtful; see the notes after them.", "structure": {"cell": {"a": 9.889, "b": 5.834, "c": 10.063, "beta": 108.47}, "sites": [["Bi", "8f", 0.1354, 0.1826, 0.6337], ["Sc", "4c", 0.25, 0.25, 0], ["Sc", "4e", 0, 0.2479, 0.25], ["O", "8f", 0.0809, 0.182, 0.082], ["O", "8f", 0.1474, 0.0317, 0.8344], ["O", "8f", 0.1602, 0.4642, 0.3673]], "relaxed_in": "r²SCAN", "starting_structure": "a calculated one from the Materials Project"}, "values": {"barrier_eV": 0.57, "path_crosses_the_crystal": "along b", "hops_calculated_in_DFT": [{"between": "O2 and O1", "length_Å": 3.05, "saddle_above_the_lowest_form_eV": 0.54}, {"between": "O2 and O1", "length_Å": 3.05, "saddle_above_the_lowest_form_eV": 0.54}, {"between": "O2 and O1", "length_Å": 2.72, "saddle_above_the_lowest_form_eV": 0.56}, {"between": "O2 and O1", "length_Å": 2.72, "saddle_above_the_lowest_form_eV": 0.57}], "neighbours_of_the_moving_ion": {"at_the_limiting_saddle": "1 Sc at 2.00 Å and 2 Bi at 2.14 to 2.50 Å", "nearest_other_atom_there": "O at 2.75 Å", "nearest_Sc_there_had_they_not_moved": "1.83 Å", "nearest_Sc_when_it_is_on_its_lattice_site": "2 at 2.12 Å"}, "by_the_learned_potential_alone": {"barrier_without_size_correction_eV": null, "energies_along_the_limiting_hop_without_size_correction_eV": [0.01, 0.08, 0.32, 0.59, 0.67, 0.42, 0.39], "limiting_hop_bows_by_Å": 0.2}}, "ground_state": {"method": "r²SCAN", "program": "dft", "energy_above_hull_meV_per_atom": 25, "magnetic_order": "none"}, "notes_on_the_results": {"notes": ["As the potential relaxes it in this supercell, without DFT, the vacancy is lowest at O2. It is 0.01 eV higher at O2, 0.38 eV higher at O1, 0.39 eV higher at O1 and 0.57 eV higher at O3. In r²SCAN, O2 is the lowest, and O2 is as low, O1 is 0.35 eV higher and O1 is 0.36 eV higher.", "The path passes a resting place that DFT didn't calculate, and that the potential, on a structure that it alone relaxed, puts within 0.05 eV of the lowest form. If DFT had it lower than that form, the barrier would be higher by the difference.", "The barrier isn't corrected for the strain between the defect and its periodic copies, which is often worth 0.1 eV. The potential's correction, from a cell of 300 atoms (16.2 Å), wasn't applied, since its energies shift there against each other by up to 0.17 eV, which is more than strain would explain, so the cell's size may matter more than usual. By a sum over point charges, the charge's interaction with its copies makes the barrier too high by about 0.4 eV divided by the static permittivity, which wasn't calculated.", "On the potential's vacancy and saddle, r²SCAN found forces of 0.11 eV/Å (rms). Relaxing them in r²SCAN moved atoms by up to 0.07 Å. That took 2 steps for the vacancy and 1 step for the saddle.", "Of 37 candidate hops, the potential has a finished band for 16. With no correction for the cell's size, it has the limiting hop's top at 0.67 eV. The lowest hops that this calculation left to the potential are one from O2 to O1, of 2.91 Å, with its top at 0.82 eV; another from O2 to O1, of 2.91 Å, at 0.84 eV; one from O2 to O1, of 2.93 Å, at 0.91 eV. Those with no finished band include one from O2 to O2, of 2.87 Å in the ac plane, whose roughly relaxed middle lies at 0.60 eV.", "No barrier is given for all three directions, since the search in the learned potential failed to reach the saddle of a hop that may decide the barrier, and a second search, in PET-OMat, gave no sound path either.", "The potential's own barrier has no value, since the top of a hop that may decide the barrier changes from 0.67 to 0.50 eV between supercells of 60 and 300 atoms. Taken as they stand, its energies give 0.67 eV in this supercell.", "The remaining notes are on the crystal's structure and ground state.", "The crystal's relaxation began in space group Cc with 20 atoms in the primitive cell, and ended within 0.03 Å of the higher symmetry of space group C2/c.", "Without spin–orbit coupling, a wide gap in r²SCAN of an oxide of Bi is typically within about 10% of the measured edge of absorption."]}, "run_times": {"this_property": ["The learned potential PET-MAD, relaxations and nudged elastic bands for a vacancy's hops, then single points of the smaller cell in PET-OMat (59 atoms, at least 16 paths, minima and saddles relaxed again with 299 atoms): 13 min on 16 vCPUs (Intel Xeon).", "The learned potential PET-MAD, finite-difference Hessian to precondition DFT's steps, 8 runs (59 atoms): 61 to 65 s each on 4 vCPUs (AMD EPYC), summing to 8.4 min.", "r²SCAN single point, 28 runs (59 atoms, 1 k-point, charged cell): 17 to 35 s each on 4 vCPUs, summing to 11 min.", "Together these used 4.7 vCPU-hours."]}}